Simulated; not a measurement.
{"formula": "Ca3SeS2", "space_group": "P-3m1", "property": "point defect", "of": {"defect": "N on Se's site"}, "method": {"name": "r²SCAN supercell at one k-point, searched from several starting structures in PBEsol, corrected for its size, and set against HSE06's band edges", "program": "VASP 6.6.1, with our DFT code for the band edges and the permittivity, and pydefect 0.10.1 for the correction", "known_error": "Twenty-four acceptors' levels were 0.26 eV from measured ones on average, and mostly too deep; formation energies were 0.5 eV off for Schottky and Frenkel pairs, nearly all in halides, and a like calculation of neutral oxygen vacancies was 0.8 eV off."}, "notes": ["Charges from +1 to −1 were calculated, in a supercell of 54 atoms whose images lie 12.2 Å apart. There, at one mean-value k-point, away from Γ, VASP relaxed ten defect structures with PBEsol, and then, with r²SCAN, the best at each charge that the defect held. A relaxation stops, often at its first step in the second functional, once it is predicted to gain under 4 meV more in the first or 8 meV in the second, and that gain is counted. One that runs out of steps may have up to 50 meV left. The size correction (after Kumagai and Oba) uses a static permittivity of 10.9 to 11.0 by axis.", "Each charge's spin was chosen at a k-point that splits degenerate levels, and in PBEsol unless another came close there, so a higher one may be the true one. Only the nearest neighbours are listed, so longer bonds may be left out. HSE06 often makes so wide a gap too narrow, by a few tenths of an eV or, in the widest, by over 2 eV, so levels may lie further from one edge or both than is given, and one just inside the true gap may be missed. The edges' error also passes into the formation energies of charged states, and of those with a shallow or localised carrier.", "The remaining notes are on the crystal's structure and ground state.", "The gap in r²SCAN is typically 20 to 30% too narrow, by our tests."], "values": {"host_band_gap_eV": 3.11, "stable_charges": [1, 0, -1], "transition_levels": [{"charges": "+1/0", "above_valence_band_eV": 0.41, "below_conduction_band_eV": 2.7}, {"charges": "0/-1", "above_valence_band_eV": 1.16, "below_conduction_band_eV": 1.95}], "formation_energy_with_fermi_level_at_valence_band_top_eV": {"+1": 1.4, "0": 1.81, "-1": 2.97}, "formation_energy_with_fermi_level_in_mid_gap_eV": 1.42, "growth_for_these_energies": {"favours_the_defect": "most", "chemical_potentials_from_elements_at_0_K_eV": {"N": -1.03, "Se": -3.62}, "in_equilibrium_with": ["the phases into which the crystal would decompose, in its place", "N₂ gas at 1000 K and 1 bar", "solid CaSe from the Materials Project", "solid Ca₆N₂Se₃ (structure by analogy)"]}, "unpaired_electrons": {"+1": 2, "0": 1, "-1": 0}, "capture_of_a_carrier": {"charge_before": 0, "captures": "electron", "zero_phonon_line_eV": 1.95, "relaxation_energy_eV": 0.89, "mean_phonon_energy_meV": 26, "huang_rhys_factor": 35.0, "classical_barrier_to_nonradiative_capture_eV": 0.31, "emission_peak_if_radiative_eV": 1.05, "emission_width_at_300_K_eV": 0.53}}, "structure": {"cell": {"a": 4.083, "c": 10.008}, "sites": [["Ca", "1a", 0, 0, 0], ["Ca", "2d", "1/3", "2/3", 0.3255], ["Se", "1b", 0, 0, 0.5], ["S", "2d", "1/3", "2/3", 0.8372]], "relaxed_in": "r²SCAN", "starting_structure": "a calculated one from the Open Quantum Materials Database"}, "ground_state": {"method": "r²SCAN", "program": "our DFT code", "energy_above_hull_meV_per_atom": 7, "magnetic_order": "none"}, "notes_on_the_results": {"notes": ["Aligned by the mean electrostatic potential, HSE06's valence-band top lies 0.34 eV below r²SCAN's, and its conduction-band bottom 0.21 eV above r²SCAN's, whose gap is 2.56 eV with the supercell's settings. Unless it is said below, a deep level stays put while those edges move, so its depth changes by that edge's shift.", "At a charge of −1, it has 6 Ca at 2.56 Å, where Se had 6 Ca at 2.93 Å. At a charge of 0, with one unpaired electron and 87% of the atoms' spin on one N, it has 6 Ca at 2.70 to 2.79 Å, where Se had 6 Ca at 2.93 Å. At a charge of +1, with two unpaired electrons and 87% of the atoms' spin on one N, it has 6 Ca at 2.90 to 2.97 Å, where Se had 6 Ca at 2.93 Å.", "These energies put the crystal 7 meV per atom above its competing phases of other formulas, which is within the functional's error, so it is taken as level with them, which narrows the chemical potentials' range or fixes them.", "At a charge of 0 the defect can capture an electron from the conduction-band bottom, which frees 1.95 eV. The atoms then move, by 3.2 amu^½ Å in mass-weighted distance, and give 0.89 eV to phonons, so the emission peaks at 1.05 eV. Of that relaxation, 0.23 eV is the correction for the cell's size, mostly for the ions' polarisation beyond it. The motion and its forces are only those within the cell. By the forces that set off that motion, the phonons' mean energy is 26 meV, and so the Huang–Rhys factor is 35. That makes the band 0.36 eV wide at half its height in the cold, and 0.53 eV at 300 K. The two states' parabolas cross 0.31 eV up, which is the classical barrier to capture without light. Any error in HSE06's gap passes into these energies. Stiff modes rule the phonons' mean energy, so the Huang–Rhys factor is a lower bound. In our tests in GaN, this method's emission peaks were 0.15 to 0.9 eV too low.", "N₂ is taken as no richer than at 1000 K and 1 bar, and all else is at 0 K. With the Fermi level less than 0.14 eV below the conduction-band bottom its energy is below zero, so it would form until it had pushed the Fermi level back."]}, "run_times": {"this_property": ["Our DFT code, r²SCAN single point (6 atoms, 72 k-points): 5 s on 4 vCPUs (Intel Xeon).", "Our DFT code, HSE06 single point (6 atoms, 72 k-points): 17 s on 16 vCPUs (AMD EPYC).", "Our DFT code, r²SCAN single point with band energies (6 atoms, 144 k-points, bands at 4 k-points): 5 s on 4 vCPUs (Intel Xeon).", "Our DFT code, r²SCAN DFPT Γ-point phonons, permittivity and Born charges with their ground state (6 atoms, 72 k-points, further k-points of its own for the field's response): 41 s on 4 vCPUs (Intel Xeon).", "pydefect, finite-size charge corrections, 11 runs: 2 to 3 s each on 4 vCPUs, summing to 23 s.", "Its runs, timed or not, include those on the perfect crystal, and any on an element, but not those behind its hull of competing phases."]}}